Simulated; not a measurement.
{"material": "amorphous Zr₅₄Y₄₆ oxynitride with 5% N", "family": "amorphous high-κ oxides", "design": {"base": "Zr", "second": "Y", "second_percent": 46, "third": null, "third_percent": 0, "fourth": null, "fourth_percent": 0, "nitrogen": 5}, "nominal_atomic_percent": {"N": 3.17, "O": 60.16, "Y": 16.87, "Zr": 19.8}, "method": "One cell of this glass, which learned potentials quenched from the melt and DFT then relaxed. One cell's values scatter about the glass's. Springs kept the hot anions from pairing. So fast a quench leaves more disorder than a real glass has, and the composition may really crystallise or unmix. VASP then calculated the cells in r²SCAN+rVV10 at one k-point, without spin. A learned potential proposes how the ions follow a strain or a field, and directions in which it slides are pinned. That can leave one cell's modulus a fifth too high. The moduli are Voigt's averages, an upper bound. Neighbours are counted within 1.32 times the cation's usual distance to its three nearest anions, and their means are over the cations. The mean bond length averages each kind of bond's median. The formation energy is from the elements' crystals and molecules, with no correction. The electrons' responses are plain r²SCAN's. The spectrum is of independent electrons on a finer mesh, with the empty bands raised by HSE06's shift. Tauc's line is fitted where α is 30,000 to 200,000 per cm, and no gap is given where it ends well below the cells' lowest transitions. The index is at 633 nm, from ε∞ in a finite field, with that spectrum's dispersion.", "check_against_measurements": {"summary": "Against measurements on dense films and bulk glasses of oxides and oxynitrides, this method's mean error, and its root-mean-square error in a change, were: density 1% low and 5% (45 cases); Young's modulus 18% low and 21% (29 cases); index 1% high and 3% (34 cases); dielectric constant κ 3% low and 37% (76 cases); Tauc gap 13% low and 23% (31 cases, and 1 with no value). Over amorphous materials of all sorts, they were 1% high and 2% for 50 bond lengths, and 1% high and 13% for 53 coordination numbers. No formation energy or thermal conductivity was compared.", "properties": {"density": {"bar": "met", "least_change_taken_as_resolved": "12%"}, "Young's modulus": {"bar": "missed, with an error in a change of 21% (23% among films), against a bar of 11% and 64% for predicting no change", "least_change_taken_as_resolved": "26%"}, "refractive index": {"bar": "missed, with an error in a change of 4.1% among films, against a bar of 3.5% and 19% for predicting no change", "least_change_taken_as_resolved": "7%"}, "dielectric constant κ": {"bar": "missed, with an error in a change of 37% (45% among films), against a bar of 15% and 90% for predicting no change", "least_change_taken_as_resolved": "57%"}, "Tauc gap": {"bar": "missed, with an error in a change of 23%, against a bar of 9% and 39% for predicting no change", "least_change_taken_as_resolved": "26%"}, "mean bond length": {"bar": "missed, with an error in a change of 2.7% among films, against a bar of 2% and 22% for predicting no change", "least_change_taken_as_resolved": "4%"}, "mean coordination number": {"bar": "missed, with an error in a change of 13% (15% among films), against a bar of 10% and 69% for predicting no change", "least_change_taken_as_resolved": "17%"}}}, "known_limit": "In the comparison with measurements, five of nine films with much La or Zr had a calculated κ of 1.6 to 1.8 times the measured one, though two of LaLuO₃ had a third too little. So a rise in κ that comes from adding either may not be real.", "atoms_in_the_cell": {"N": 3, "O": 61, "Y": 17, "Zr": 20}, "density_g_per_cm3": 5.176, "youngs_modulus_gpa": 136.417, "mean_coordination": 6.216, "mean_bond_length_angstrom": 2.203, "formation_energy_ev_per_atom": -3.636, "static_dielectric_constant": 19.45, "refractive_index": 2.102, "tauc_gap_ev": 4.284, "bulk_modulus_gpa": 121.206, "shear_modulus_gpa": 51.972, "electronic_dielectric_constant": 4.255, "hse06_gap_between_levels_at_gamma_ev": 4.235, "failures": [], "structure_from_the_learned_potential": {"cubic_cell_side_angstrom": 11.18, "positions_angstrom": {"N": [[0.556, 3.243, 7.962], [6.082, 1.755, 1.152], [2.59, 7.656, 7.662]], "O": [[3.76, 8.039, 4.99], [2.596, 5.122, 4.436], [8.645, 10.575, 6.54], [8.632, 4.412, 7.117], [7.507, 8.869, 10.191], [8.5, 2.726, 4.788], [0.253, 9.128, 2.584], [6.395, 1.698, 9.172], [8.897, 9.847, 0.864], [8.871, 10.957, 9.344], [3.199, 10.188, 1.608], [7.758, 7.608, 3.235], [1.123, 2.179, 5.197], [2.395, 7.194, 1.945], [6.294, 9.085, 5.77], [11.143, 7.996, 10.947], [0.597, 6.006, 9.279], [3.026, 0.315, 4.386], [9.129, 4.966, 9.673], [6.02, 0.72, 6.504], [3.329, 5.057, 6.87], [3.252, 4.079, 9.769], [5.872, 10.347, 0.51], [10.363, 6.4, 2.153], [3.247, 1.535, 1.476], [9.044, 1.169, 1.815], [0.766, 0.744, 2.08], [0.819, 3.4, 2.714], [0.378, 4.679, 0.355], [5.454, 7.593, 8.534], [9.071, 5.631, 4.442], [3.531, 1.087, 10.073], [6.289, 4.692, 9.277], [6.046, 1.0, 3.758], [0.006, 0.58, 7.071], [3.226, 10.739, 7.367], [11.148, 9.343, 8.563], [6.872, 4.537, 3.228], [9.073, 2.31, 10.385], [0.962, 2.141, 10.643], [10.032, 7.833, 6.231], [9.281, 10.081, 3.82], [5.772, 3.489, 5.471], [5.635, 7.347, 0.186], [8.69, 1.887, 7.777], [0.001, 10.863, 10.979], [5.558, 10.412, 8.581], [5.984, 9.654, 3.056], [9.33, 7.387, 9.137], [3.968, 4.569, 1.503], [1.026, 7.286, 4.313], [8.949, 3.929, 1.671], [8.313, 6.647, 0.568], [0.662, 5.347, 6.244], [3.208, 7.022, 10.334], [5.009, 6.788, 2.769], [0.926, 9.87, 5.442], [3.415, 2.056, 6.814], [6.135, 6.101, 5.318], [3.786, 2.802, 3.799], [2.578, 9.707, 10.162]], "Y": [[10.221, 5.97, 7.62], [7.54, 2.509, 2.731], [10.615, 2.683, 1.101], [7.273, 6.748, 9.709], [7.122, 8.594, 1.303], [4.822, 9.058, 10.215], [4.196, 5.812, 8.661], [4.438, 2.862, 0.161], [10.076, 7.873, 3.977], [4.683, 4.806, 3.837], [10.671, 1.155, 9.233], [7.661, 0.625, 0.025], [2.245, 8.998, 3.32], [7.334, 10.624, 4.69], [4.48, 8.92, 7.009], [1.149, 5.585, 2.77], [10.085, 2.466, 6.222]], "Zr": [[7.439, 0.225, 7.932], [10.497, 9.694, 6.723], [10.292, 6.195, 11.029], [4.841, 1.818, 5.214], [4.997, 0.169, 2.044], [7.961, 3.477, 9.022], [2.055, 1.959, 3.177], [3.966, 6.484, 1.033], [8.426, 5.671, 2.443], [7.589, 4.594, 5.337], [1.282, 4.015, 9.752], [4.448, 0.939, 8.359], [2.039, 0.11, 0.23], [1.899, 3.73, 6.44], [2.252, 6.701, 5.818], [10.29, 10.63, 2.101], [1.605, 8.042, 9.411], [9.593, 9.174, 10.133], [1.875, 0.339, 6.096], [5.898, 7.794, 4.271]]}}, "structure_relaxed_by_dft": {"cubic_cell_side_angstrom": 11.178, "positions_angstrom": {"N": [[0.543, 3.24, 7.952], [6.069, 1.747, 1.16], [2.572, 7.682, 7.653]], "O": [[3.769, 8.029, 4.985], [2.571, 5.092, 4.438], [8.655, 10.576, 6.544], [8.623, 4.414, 7.117], [7.499, 8.877, 10.184], [8.478, 2.709, 4.794], [0.25, 9.108, 2.572], [6.413, 1.705, 9.18], [8.888, 9.828, 0.873], [8.859, 10.956, 9.355], [3.197, 10.186, 1.619], [7.768, 7.611, 3.242], [1.122, 2.184, 5.187], [2.399, 7.184, 1.945], [6.299, 9.103, 5.772], [11.136, 7.996, 10.951], [0.594, 6.004, 9.29], [3.064, 0.349, 4.396], [9.119, 4.958, 9.686], [6.016, 0.739, 6.509], [3.33, 5.085, 6.853], [3.244, 4.077, 9.753], [5.866, 10.335, 0.521], [10.358, 6.389, 2.137], [3.238, 1.534, 1.465], [9.031, 1.152, 1.831], [0.77, 0.741, 2.091], [0.811, 3.39, 2.711], [0.37, 4.661, 0.356], [5.449, 7.601, 8.527], [9.07, 5.618, 4.435], [3.54, 1.073, 10.071], [6.28, 4.693, 9.275], [6.052, 0.993, 3.76], [0.018, 0.571, 7.061], [3.237, 10.755, 7.378], [11.132, 9.351, 8.561], [6.857, 4.537, 3.224], [9.081, 2.301, 10.4], [0.968, 2.127, 10.64], [10.053, 7.825, 6.233], [9.313, 10.08, 3.843], [5.762, 3.494, 5.465], [5.638, 7.348, 0.17], [8.716, 1.884, 7.791], [11.157, 10.871, 10.996], [5.569, 10.425, 8.582], [5.987, 9.652, 3.066], [9.333, 7.375, 9.148], [3.952, 4.571, 1.5], [1.02, 7.271, 4.294], [8.937, 3.92, 1.673], [8.297, 6.644, 0.576], [0.662, 5.362, 6.255], [3.209, 7.031, 10.326], [5.016, 6.804, 2.753], [0.968, 9.87, 5.435], [3.41, 2.074, 6.812], [6.143, 6.11, 5.32], [3.814, 2.805, 3.759], [2.566, 9.707, 10.166]], "Y": [[10.217, 5.971, 7.624], [7.529, 2.507, 2.734], [10.604, 2.668, 1.103], [7.265, 6.748, 9.706], [7.116, 8.583, 1.307], [4.822, 9.069, 10.209], [4.21, 5.794, 8.656], [4.426, 2.861, 0.161], [10.073, 7.858, 3.97], [4.672, 4.821, 3.841], [10.664, 1.151, 9.221], [7.653, 0.62, 0.027], [2.242, 8.974, 3.314], [7.361, 10.637, 4.692], [4.481, 8.926, 7.007], [1.148, 5.57, 2.752], [10.087, 2.466, 6.215]], "Zr": [[7.44, 0.219, 7.935], [10.516, 9.694, 6.702], [10.281, 6.188, 11.033], [4.832, 1.809, 5.198], [4.985, 0.161, 2.052], [7.96, 3.466, 9.025], [2.065, 1.962, 3.176], [3.972, 6.484, 1.025], [8.416, 5.665, 2.445], [7.576, 4.587, 5.341], [1.272, 4.004, 9.745], [4.457, 0.967, 8.35], [2.035, 0.12, 0.224], [1.904, 3.747, 6.423], [2.241, 6.712, 5.823], [10.299, 10.621, 2.092], [1.595, 8.041, 9.421], [9.586, 9.173, 10.136], [1.887, 0.355, 6.1], [5.9, 7.81, 4.271]]}}, "run_times": ["melt and quench on the learned potential PET-MAD-S 1.6 (with VASP's single points, to correct its pressure), 6 runs (101 to 103 atoms): 5,055 to 13,299 s each on 4 vCPUs (AMD EPYC).", "r²SCAN+rVV10 relaxation in VASP, 6 runs (101 to 103 atoms): 377 to 1,090 s each on 16 vCPUs (AMD EPYC).", "r²SCAN response to a field in VASP, 4 runs (101 atoms): 1,701 to 2,495 s each on 16 vCPUs (AMD EPYC).", "r²SCAN+rVV10 force constants in VASP, 4 runs (101 atoms): 560 to 722 s each on 16 vCPUs (AMD EPYC, Intel Xeon).", "r²SCAN+rVV10 elastic constants in VASP, 6 runs (101 to 103 atoms): 808 to 1,719 s each on 16 vCPUs (AMD EPYC).", "HSE06 levels in VASP, 4 runs (101 atoms): 304 to 435 s each on 16 vCPUs (AMD EPYC).", "r²SCAN optical spectrum in VASP, 4 runs (101 atoms): 590 to 1,301 s each on 16 vCPUs (AMD EPYC, Intel Xeon)."]}